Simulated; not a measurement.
{"formula": "Na2BeH4", "space_group": "Pnma", "property": "spin–orbit splittings at the band edges", "method": {"name": "r²SCAN with spin–orbit coupling", "program": "dft", "known_error": "In our tests on 11 semiconductors with no atom heavier than tellurium, r²SCAN's split-off energies were typically 5% under the measured ones (in Carrier and Wei, arXiv:cond-mat/0403409), while its gaps are usually too narrow, and its spin splittings have had only one test against measurement (Sakano et al., arXiv:1205.3005)."}, "notes": ["The bands, and so the gap, were made self-consistent with spin–orbit coupling, with no atom moved.", "The crystal has an inversion, which with time reversal keeps every level twofold, so no band's spins are split.", "Coordinates of k are in the reciprocal axes of the conventional cell.", "The remaining notes are on the crystal's structure and ground state.", "The gap in r²SCAN is typically 20 to 30% too narrow, by our tests."], "structure": {"cell": {"a": 6.539, "b": 5.021, "c": 8.847}, "sites": [["Na", "4c", 0.0134, 0.25, 0.1855], ["Na", "4c", 0.3443, 0.25, 0.91], ["Be", "4c", 0.2694, 0.25, 0.5784], ["H", "4c", 0.1957, 0.25, 0.4246], ["H", "4c", 0.4868, 0.25, 0.5848], ["H", "8d", 0.1888, 0.0177, 0.6515]], "relaxed_in": "r²SCAN", "starting_structure": "a guess, made by putting other elements into another crystal's structure, and relaxing or resizing it with learned potentials"}, "values": {"r²SCAN_gap_without_the_coupling_eV": 5.03, "r²SCAN_gap_with_the_coupling_eV": 5.03, "valence_top_at": "near k = (0, 0.23, 0)", "conduction_bottom_at": "zone-boundary point k = (0, 0.5, 0.5)", "valence_spin_splitting_meV": 0, "valence_spin_splitting_coefficient_α_eV_Å": 0, "conduction_spin_splitting_meV": 0, "conduction_spin_splitting_coefficient_α_eV_Å": 0}, "ground_state": {"method": "r²SCAN", "program": "dft", "energy_above_hull_meV_per_atom": 0, "magnetic_order": "none"}, "notes_on_the_results": {"notes": ["Without the coupling, neither edge is a threefold level that lies clear of the other bands, so no split-off energy is given."]}, "run_times": {"this_property": ["r²SCAN+SOC single point with band energies (28 atoms, 36 k-points, with a search for the band edges over many further k-points): 7 s on 16 vCPUs (AMD EPYC)."]}}